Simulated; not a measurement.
{"formula": "MgSe2", "space_group": "Pa-3", "property": "point defect", "of": {"defect": "Mg vacancy"}, "method": {"name": "r²SCAN supercell at one k-point, searched from several starting structures in PBEsol, corrected for its size, and set against HSE06's band edges", "program": "VASP 6.6.1, with our DFT code for the band edges and the permittivity, and pydefect 0.10.1 for the correction"}, "notes": ["Two or more of the vacancy's holes can bond the anions around it in many ways, and the search began from few of those. In our tests on cations' vacancies a wider one lowered some states by over 1 eV, and changed the stable charges of 25 of 38, mostly by adding a positive one low in the gap. So at the charges that hold that many holes the energy may be too high, and a stable charge or a level may be missing or wrong. Whether a charge more positive than −1 is stable isn't known, since that turns on an energy that this method can't give.", "Each charge's spin was chosen at a k-point that splits degenerate levels, and in PBEsol unless another came close there, so a higher one may be the true one. Only the nearest neighbours are listed, so longer bonds may be left out. HSE06 often makes so wide a gap too narrow, by a few tenths of an eV or, in the widest, by over 2 eV, so levels may lie further from one edge or both than is given, and one just inside the true gap may be missed. The edges' error also passes into the formation energies of charged states, and of those with a shallow or localised carrier.", "The remaining notes are on the crystal's structure and ground state.", "The gap in r²SCAN is typically 20 to 30% too narrow, by our tests."], "caution": "Some of these results are doubtful; see the notes after them.", "values": {"host_band_gap_eV": 2.64, "stable_charges": null, "transition_levels": [{"charges": "-1/-2", "above_valence_band_eV": null, "below_conduction_band_eV": null}], "formation_energy_with_fermi_level_at_valence_band_top_eV": {"-1": null, "-2": 3.54}, "formation_energy_with_fermi_level_in_mid_gap_eV": 0.91, "growth_for_these_energies": {"favours_the_defect": "most", "chemical_potentials_from_elements_at_0_K_eV": {"Mg": -2.98}, "in_equilibrium_with": ["elemental Se"]}, "opposite_growth": {"chemical_potentials_from_elements_at_0_K_eV": {"Mg": -2.91}, "in_equilibrium_with": ["solid MgSe from the Materials Project"], "adds_to_formation_energy_eV": 0.07}}, "structure": {"cell": {"a": 6.473}, "sites": [["Mg", "4a", 0, 0, 0], ["Se", "8c", 0.394, 0.394, 0.394]], "relaxed_in": "r²SCAN", "starting_structure": "a calculated one from the Materials Project"}, "ground_state": {"method": "r²SCAN", "program": "our DFT code", "energy_above_hull_meV_per_atom": 0, "magnetic_order": "none"}, "notes_on_the_results": {"notes": ["Charges from +2 to −2 were calculated, in a supercell of 48 atoms whose images lie 11.2 Å apart. There, at one mean-value k-point, away from Γ, VASP relaxed 18 defect structures with PBEsol, and then, with r²SCAN, the best at each charge that the defect held. A relaxation stops, often at its first step in the second functional, once it is predicted to gain under 4 meV more in the first or 8 meV in the second, and that gain is counted. One that runs out of steps may have up to 50 meV left. The size correction (after Kumagai and Oba) uses a static permittivity of 10.1.", "Aligned by the mean electrostatic potential, HSE06's valence-band top lies 0.34 eV below r²SCAN's, and its conduction-band bottom 0.23 eV above r²SCAN's, whose gap is 2.07 eV with the supercell's settings. Unless it is said below, a deep level stays put while those edges move, so its depth changes by that edge's shift.", "The level (−1/−2) isn't settled: at a charge of −1, its hole might trap itself in so polar a crystal, and no distortion that would trap it was calculated. Whatever that state's energy, the charges 0 and −2 cross 0.66 eV above the valence-band top and 1.98 eV below the conduction-band bottom.", "At a charge of 0, one Se atom nearby moves 1.3 Å towards the site, and then has 2 Se at 2.45 Å. At a charge of −2, its 6 nearest Se (at first 2.73 Å away) move by under 0.05 Å on average.", "The spin isn't settled, since with two unpaired electrons the charge of 0 lies only about 0.07 eV higher than with none.", "These further numbers aren't settled. A state at a charge of +1 isn't counted, since a carrier is too loosely held for this method to be trusted on its energy. A state at a charge of −1 isn't counted, since a carrier might trap itself more deeply. If they are counted, then by r²SCAN's own states, at +2, +1, 0, −1 and −2, (+1/0) lies 0.12 eV above the valence-band top, (0/−1) lies 0.62 eV above the valence-band top and (−1/−2) lies 0.69 eV above the valence-band top. A carrier in a wide orbital is counted from its band edge there, and moves with it from r²SCAN to HSE06. The energy of so spread a hole depends on the cell. At its one k-point, the perfect crystal's highest filled level lies 0.00 eV below the valence-band top.", "These numbers aren't settled, and are only for information. The charges that came out stable are 0 and −2. With the Fermi level at the valence-band top, the formation energy came out at 2.35 eV at a charge of +2, 2.23 eV at 0 and 3.29 eV or less at −1. A bound isn't a run's energy, but that of the next charge with a weakly bound carrier added. Counted from the valence-band top, the runs put the level (0/−2) at 0.66 eV.", "With the Fermi level less than 0.87 eV below the conduction-band bottom its energy is below zero, so it would form until it had pushed the Fermi level back."], "on_the_method": {"known_error": "This sort of defect wasn't checked systematically, but donors' levels deeper than 0.1 eV were 0.4 eV from measured ones on average, and anion vacancies' 0.6 eV; formation energies were 0.5 eV off for Schottky and Frenkel pairs, nearly all in halides, and a like calculation of neutral oxygen vacancies was 0.8 eV off."}}, "run_times": {"this_property": ["Our DFT code, r²SCAN single point (12 atoms, 32 k-points): 5 s on 4 vCPUs (AMD EPYC).", "Our DFT code, HSE06 single point with band energies (12 atoms, 32 k-points, bands at 2 k-points): 33 s on 16 vCPUs (AMD EPYC).", "Our DFT code, r²SCAN single point with band energies (12 atoms, 5×5×5 k-mesh, bands at 4 k-points): 9 s on 4 vCPUs (AMD EPYC).", "Our DFT code, r²SCAN DFPT Γ-point phonons, permittivity and Born charges with their ground state (12 atoms, 54 k-points, further k-points of its own for the field's response): 22 s on 16 vCPUs (AMD EPYC).", "pydefect, finite-size charge corrections, 18 runs: 1 to 3 s each on 4 vCPUs, summing to 37 s.", "Its runs, timed or not, include those on the perfect crystal, and any on an element, but not those behind its hull of competing phases."]}}